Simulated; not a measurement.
{"formula": "RbCrV2O7", "space_group": "P2/c", "property": "phonon spectrum", "method": {"name": "harmonic phonons by finite displacements in r²SCAN+U", "program": "The DFT code for the forces and phonopy 4.13 for the interpolation, with our own scripts for the force constants and sums", "known_error": "In our tests of r²SCAN on magnetic insulators, mostly with a U, the highest optical frequency at Γ, without any longitudinal shift, was typically 1% from the measured one and at worst 35% (17 crystals), and the entropy, which lacks the spins' part, up to 22% too low (4)."}, "notes": ["The force constants are from frozen waves at 8 distinct wavevectors, on a superlattice that is at least 9 Å across.", "The LO–TO splitting is from Born charges and ε∞ found by perturbation theory with PBEsol+U, on the crystal as relaxed in PBEsol+U, with a U of 2.8 eV on Cr and 2.4 eV on V, so the longitudinal modes and the highest frequency are less sure than the rest.", "On a superlattice under 10 Å across the displacements may be off by 5% or more, since it has few of the long waves on which they rest.", "The sums over the modes are given whether or not the crystal survives to each temperature, and leave out anharmonicity, thermal expansion and the spins' part.", "An instability between the calculated wavevectors could be missed, as could a weak one to a uniform strain.", "The Debye temperature is that of a Debye spectrum with the same mean frequency, and can lie far from the usual one, which rests on the sound waves.", "The dispersion's lines are in the reciprocal axes of the conventional cell, and run from Γ up to the wave that doubles the primitive cell. A point with * is interpolated, which is least sure for the lowest branches, and can make a real mode imaginary. At ζ = 0 the longitudinal modes have their shift for that direction. On a superlattice under 10 Å across, a low mode with * can be off by half or more, as one was in our test of HfVGe.", "Wavevectors q are in the reciprocal axes of the conventional cell.", "The remaining notes are on the crystal's structure and ground state.", "In our tests on oxides, the gap in r²SCAN with a U missed measured ones by 0.5 eV on average, and was about as often too wide as too narrow.", "r²SCAN+U can choose the wrong magnetic order, or give one to a crystal that really has none."], "caution": "The crystal's structure or ground state is in some doubt; see the notes after the results.", "values": {"has_imaginary_modes": false, "highest_frequency_cm-1": 1043, "optical_frequencies_at_gamma_cm-1": [65, 73, 79, 89, 92, 105, 128, 133, 147, 150, 174, 192, 192, 206, 207, 208, 220, 221, 256, 257, 257, 261, 276, 282, 284, 289, 301, 312, 316, 332, 348, 356, 357, 362, 396, 410, 415, 424, 432, 480, 481, 489, 498, 503, 507, 521, 531, 550, 552, 562, 585, 616, 617, 655, 697, 776, 800, 804, 808, 984, 997, 997, 1043], "frequencies_at_zone_boundary_cm-1": {"q = (1/2, 0, 0)": [39, 45, 59, 59, 66, 74, 79, 94, 106, 132, 133, 147, 151, 172, 191, 193, 199, 209, 216, 222, 230, 250, 255, 258, 259, 277, 282, 283, 291, 300, 313, 314, 333, 348, 357, 358, 362, 396, 411, 416, 422, 433, 478, 481, 489, 498, 503, 508, 521, 532, 550, 552, 562, 597, 616, 626, 657, 695, 778, 798, 803, 809, 995, 999, 1042, 1042], "q = (0, 0, 1/2)": [60, 60, 69, 69, 78, 78, 99, 99, 117, 117, 152, 152, 168, 168, 189, 189, 202, 202, 230, 230, 234, 234, 258, 258, 269, 269, 295, 295, 305, 305, 324, 324, 351, 351, 360, 360, 373, 373, 400, 400, 424, 424, 473, 473, 503, 503, 511, 511, 520, 520, 568, 568, 588, 588, 654, 654, 695, 695, 801, 801, 804, 804, 986, 986, 1024, 1024], "q = (1/2, 1/2, 0)": [62, 65, 73, 82, 88, 99, 111, 112, 120, 141, 151, 157, 169, 174, 183, 190, 204, 210, 220, 220, 237, 244, 257, 260, 261, 262, 266, 280, 286, 294, 297, 307, 328, 340, 343, 364, 371, 381, 397, 415, 416, 450, 467, 477, 495, 506, 509, 513, 514, 525, 551, 566, 567, 592, 616, 643, 654, 665, 806, 812, 815, 860, 1002, 1005, 1008, 1011], "q = (0, 1/2, 0)": [63, 64, 68, 84, 89, 98, 111, 117, 124, 133, 149, 161, 172, 180, 187, 190, 202, 210, 221, 222, 237, 242, 250, 252, 257, 262, 264, 281, 294, 295, 298, 309, 327, 336, 343, 364, 370, 382, 397, 417, 418, 449, 467, 477, 496, 505, 512, 513, 515, 524, 551, 563, 568, 593, 622, 644, 652, 664, 807, 813, 814, 865, 987, 1001, 1008, 1024], "q = (0, 1/2, 1/2)": [68, 68, 76, 76, 93, 93, 132, 132, 149, 149, 162, 162, 174, 174, 193, 193, 195, 195, 218, 218, 252, 252, 257, 257, 270, 270, 273, 273, 297, 297, 305, 305, 320, 320, 366, 366, 379, 379, 393, 393, 431, 431, 453, 453, 508, 508, 518, 518, 520, 520, 535, 535, 615, 615, 633, 633, 650, 650, 805, 805, 845, 845, 993, 993, 1016, 1016], "q = (1/2, 0, 1/2)": [68, 68, 70, 70, 73, 73, 95, 95, 114, 114, 149, 149, 168, 168, 192, 192, 212, 212, 228, 228, 234, 234, 254, 254, 269, 269, 297, 297, 305, 305, 321, 321, 352, 352, 359, 359, 368, 368, 402, 402, 424, 424, 473, 473, 503, 503, 511, 511, 520, 520, 567, 567, 592, 592, 648, 648, 683, 683, 795, 795, 805, 805, 1006, 1006, 1016, 1016], "q = (1/2, 1/2, 1/2)": [68, 68, 76, 76, 94, 94, 121, 121, 149, 149, 164, 164, 174, 174, 193, 193, 198, 198, 222, 222, 251, 251, 257, 257, 270, 270, 275, 275, 298, 298, 301, 301, 320, 320, 365, 365, 380, 380, 392, 392, 431, 431, 453, 453, 507, 507, 518, 518, 522, 522, 535, 535, 611, 611, 636, 636, 648, 648, 805, 805, 844, 844, 1004, 1004, 1008, 1008]}, "dispersion_cm-1": {"(ζ, 0, 0)": {"ζ = 0": [0, 0, 0, 65, 74, 79, 92, 105, 117, 128, 133, 147, 150, 174, 192, 192, 206, 207, 208, 221, 221, 256, 257, 257, 261, 277, 282, 284, 289, 301, 313, 316, 333, 348, 357, 357, 363, 396, 410, 415, 424, 432, 480, 481, 489, 498, 503, 508, 521, 531, 550, 552, 562, 596, 616, 625, 655, 697, 777, 800, 804, 808, 997, 997, 1037, 1043], "ζ = 1/4*": [24, 28, 37, 65, 68, 79, 85, 105, 108, 130, 132, 149, 150, 172, 190, 194, 203, 205, 214, 222, 226, 254, 255, 258, 260, 277, 282, 283, 290, 301, 313, 315, 333, 348, 357, 357, 362, 396, 411, 415, 423, 433, 479, 481, 489, 498, 503, 508, 521, 532, 550, 552, 562, 597, 616, 626, 656, 696, 778, 799, 803, 809, 996, 999, 1039, 1043], "ζ = 1/2": [39, 45, 59, 59, 66, 74, 79, 94, 106, 132, 133, 147, 151, 172, 191, 193, 199, 209, 216, 222, 230, 250, 255, 258, 259, 277, 282, 283, 291, 300, 313, 314, 333, 348, 357, 358, 362, 396, 411, 416, 422, 433, 478, 481, 489, 498, 503, 508, 521, 532, 550, 552, 562, 597, 616, 626, 657, 695, 778, 798, 803, 809, 995, 999, 1042, 1042]}, "(0, ζ, 0)": {"ζ = 0": [0, 0, 0, 65, 73, 79, 89, 96, 105, 128, 133, 147, 150, 174, 192, 192, 207, 207, 208, 220, 224, 256, 257, 257, 262, 276, 282, 284, 291, 301, 312, 316, 332, 348, 356, 363, 371, 398, 410, 415, 432, 443, 481, 489, 498, 503, 503, 507, 525, 550, 552, 562, 570, 585, 616, 617, 661, 697, 776, 800, 808, 862, 984, 997, 1007, 1043], "ζ = 1/4*": [52, 58, 71, 79, 80, 85, 86, 103, 107, 141, 145, 152, 153, 181, 186, 188, 200, 205, 211, 228, 229, 245, 257, 258, 264, 267, 277, 283, 293, 298, 305, 314, 315, 343, 347, 365, 378, 383, 404, 420, 435, 439, 476, 478, 498, 504, 510, 510, 519, 531, 555, 560, 575, 583, 619, 631, 657, 681, 790, 807, 815, 864, 985, 999, 1007, 1033], "ζ = 1/2": [63, 64, 68, 84, 89, 98, 111, 117, 124, 133, 149, 161, 172, 180, 187, 190, 202, 210, 221, 222, 237, 242, 250, 252, 257, 262, 264, 281, 294, 295, 298, 309, 327, 336, 343, 364, 370, 382, 397, 417, 418, 449, 467, 477, 496, 505, 512, 513, 515, 524, 551, 563, 568, 593, 622, 644, 652, 664, 807, 813, 814, 865, 987, 1001, 1008, 1024]}, "(0, 0, ζ)": {"ζ = 0": [0, 0, 0, 65, 76, 79, 89, 92, 105, 128, 133, 149, 150, 174, 192, 206, 207, 208, 210, 221, 223, 256, 257, 261, 273, 282, 284, 289, 298, 301, 313, 316, 332, 348, 357, 363, 377, 396, 410, 415, 424, 434, 480, 489, 498, 503, 506, 521, 531, 550, 552, 562, 581, 599, 616, 655, 678, 697, 794, 800, 804, 808, 984, 997, 997, 1043], "ζ = 1/4*": [34, 45, 66, 67, 77, 85, 93, 97, 108, 122, 140, 147, 152, 174, 185, 200, 202, 209, 216, 223, 233, 242, 252, 262, 276, 276, 288, 301, 304, 309, 314, 321, 340, 341, 355, 357, 383, 386, 402, 413, 418, 433, 477, 481, 498, 505, 507, 519, 521, 534, 555, 574, 580, 593, 636, 657, 684, 698, 797, 801, 803, 807, 984, 990, 1009, 1037], "ζ = 1/2": [60, 60, 69, 69, 78, 78, 99, 99, 117, 117, 152, 152, 168, 168, 189, 189, 202, 202, 230, 230, 234, 234, 258, 258, 269, 269, 295, 295, 305, 305, 324, 324, 351, 351, 360, 360, 373, 373, 400, 400, 424, 424, 473, 473, 503, 503, 511, 511, 520, 520, 568, 568, 588, 588, 654, 654, 695, 695, 801, 801, 804, 804, 986, 986, 1024, 1024]}}, "density_of_states": {"bin_width_cm-1": 100, "percent_of_modes": [10, 14, 20, 14, 9, 14, 7, 1, 5, 2, 4]}, "mean_frequency_cm-1": 395, "mean_frequency_by_element_cm-1": {"Rb": 82, "Cr": 311, "V": 365, "O": 461}, "debye_temperature_of_the_mean_frequency_K": 758, "widest_gap_cm-1": 119, "branch_groups": [{"branches": 58, "range_cm-1": [0, 698], "kinetic_energy_percent": {"O": 62, "V": 18, "Cr": 10, "Rb": 10}}, {"branches": 4, "range_cm-1": [776, 865], "kinetic_energy_percent": {"O": 79, "V": 20}}, {"branches": 4, "range_cm-1": [984, 1043], "kinetic_energy_percent": {"O": 74, "V": 26}}], "zero_point_energy_meV_per_atom": 73.5, "vibrational_free_energy_meV_per_atom": {"50 K": 73, "100 K": 72, "200 K": 63, "298 K": 47, "600 K": -37, "1000 K": -202}, "vibrational_entropy_J_per_K_mol_atoms": {"50 K": 1.5, "100 K": 4.9, "200 K": 12.4, "298 K": 18.9, "600 K": 33.4, "1000 K": 45.4}, "isochoric_heat_capacity_J_per_K_mol_atoms": {"50 K": 2.9, "100 K": 7.5, "200 K": 14.4, "298 K": 18.2, "600 K": 22.7, "1000 K": 24.0}, "isochoric_specific_heat_at_298_K_J_per_g_K": 0.57, "mean_on_site_force_constant_N_per_m": {"Rb": 37, "Cr": 354, "V": 621, "O": 255}, "rms_displacement_along_one_axis_at_298_K_Å": {"Rb": 0.124, "Cr": 0.067, "V": 0.07, "O": 0.088}, "rms_displacement_along_one_axis_at_0_K_Å": {"Rb": 0.051, "Cr": 0.037, "V": 0.038, "O": 0.057}, "rms_displacement_by_axis_at_298_K_Å": {"Rb": {"a": 0.135, "b": 0.116, "c": 0.116}, "Cr": {"a": 0.08, "b": 0.059, "c": 0.06}, "V": {"a": 0.077, "b": 0.069, "c": 0.066}, "O": {"a": 0.095, "b": 0.083, "c": 0.086}}}, "structure": {"cell": {"a": 8.411, "b": 4.868, "c": 6.865, "beta": 101.07}, "sites": [["Rb", "2e", 0, 0.3911, 0.25], ["Cr", "2b", 0.5, 0.5, 0], ["V", "4g", 0.3305, 0.0036, 0.1239], ["O", "2f", 0.5, 0.7144, 0.25], ["O", "4g", 0.1543, 0.1231, 0.6219], ["O", "4g", 0.2966, 0.3219, 0.0214], ["O", "4g", 0.3886, 0.1593, 0.3882]], "relaxed_in": "r²SCAN+U (U = 1 eV on Cr and 1 eV on V)", "starting_structure": "a calculated one from the Materials Project"}, "ground_state": {"method": "r²SCAN+U", "program": "dft", "energy_above_hull_meV_per_atom": 4, "magnetic_order": "ferromagnetic", "kind_of_order_is_decided_in_this_method": false}, "notes_on_the_results": {"notes": ["The optical frequencies at Γ are without the shift of the longitudinal modes, which takes none above the highest.", "The zone's boundary is listed only where a wave doubles the cell. The softest mode there has 40% of its kinetic energy on O, 37% on V and 21% on Cr, and moves the atoms mostly along c.", "The forces are those of its calculated ferromagnetic order at 0 K.", "The remaining notes are on the crystal's structure and ground state.", "The magnetic order is undecided, since the lowest states are too close to rank with confidence."]}, "run_times": {"this_property": ["r²SCAN+U single point, 162 runs (spin-polarised): from 17 s (22 atoms, 96 k-points) to 2.7 min (44 atoms, 48 k-points) on 16 vCPUs, summing to 3.4 h.", "PBEsol+U single point, 2 runs (22 atoms, spin-polarised): 24 s (36 k-points) and 27 s (150 k-points) on 4 vCPUs.", "PBEsol+U relaxation (22 atoms, 36 k-points, spin-polarised, 6 steps): 33 s on 4 vCPUs (AMD EPYC).", "PBEsol+U single point with band energies, 2 runs (22 atoms, 150 k-points, spin-polarised): 89 s (bands at 61 k-points) and 2.4 min (bands at 95 k-points) on 4 vCPUs (Intel Xeon).", "PBEsol+U DFPT permittivity and Born charges with their ground state (22 atoms, 60 k-points, further k-points of its own for the field's response, spin-polarised): 4.3 min on 4 vCPUs (Intel Xeon 6975P-C).", "phonopy, phonon spectrum and thermal properties from given force constants (22 atoms): 17 s on 4 vCPUs (Intel Xeon).", "phonopy, phonon density of states from given force constants (22 atoms): 5 s on 4 vCPUs (Intel Xeon).", "phonopy, phonon dispersion from given force constants (22 atoms): 2 s on 4 vCPUs (Intel Xeon).", "Together these used 55 vCPU-hours."]}}